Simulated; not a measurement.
{"formula": "Ag5PTe2Se4", "space_group": "Amm2", "property": "relaxed structure and formation energy", "method": {"name": "r²SCAN+rVV10", "program": "dft"}, "notes": ["A learned potential took the relaxation's first steps, and DFT finished it. No distortion of lower symmetry was looked for, except any that an order of spins or orbitals brings, so the crystal may be unstable against one.", "The values with spin–orbit coupling rest on a further run, with no atom moved. All the others leave it out.", "The hull is built from a list of measured and predicted phases of these elements, in the same method. Most of those were relaxed by a learned potential and then loosely by DFT, which in a few left the potential's cell as it was.", "In our tests the cohesive energies of 22 transition metals missed by 0.4 eV per atom on average, and a compound carries its elements' errors in proportion.", "The states at the Fermi level are averaged over about 0.1 eV.", "A label such as Ag1 counts that element's sites, in the structure's order.", "Our list of phases has no other structure of this formula, so none was compared."], "structure": {"cell": {"a": 8.172, "b": 11.865, "c": 6.083}, "sites": [["Ag", "2a", 0, 0, 0], ["Ag", "8f", 0.283, 0.1924, 0.523], ["P", "2b", 0.5, 0, 0.0997], ["Te", "4d", 0, 0.2092, 0.8005], ["Se", "4c", 0.2719, 0, 0.2991], ["Se", "4e", 0.5, 0.1522, 0.8778]], "relaxed_in": "r²SCAN+rVV10", "before_relaxation": {"source": "a calculated one from the Alexandria database", "space_group": "Amm2", "cell": {"a": 8.353, "b": 12.025, "c": 6.115}, "sites": [["Ag", "2a", 0, 0, 0], ["Ag", "8f", 0.2792, 0.1962, 0.4955], ["P", "2b", 0.5, 0, 0.0809], ["Te", "4d", 0, 0.2024, 0.7702], ["Se", "4c", 0.2743, 0, 0.2842], ["Se", "4e", 0.5, 0.1531, 0.8581]]}}, "values": {"formation_energy_eV_per_atom": -0.065, "energy_above_hull_meV_per_atom": 60, "cohesive_energy_eV_per_atom": 3.0, "band_gap_eV": 0.0, "states_at_fermi_level_per_eV_per_atom": 0.17, "unenhanced_sommerfeld_coefficient_mJ_per_K2_per_mol_of_atoms": 0.39, "density_g_per_cm3": 6.43, "volume_Å3_per_atom": 24.58, "magnetic_order": "none", "formation_energy_with_spin_orbit_eV_per_atom": -0.061, "band_gap_with_spin_orbit_eV": 0.0, "states_at_fermi_level_with_spin_orbit_per_eV_per_atom": 0.17, "dimensions_of_bonding": 3, "is_polar": true, "nearest_neighbours_Å": {"P–Se": 2.22, "Ag–Se": 2.66, "Ag–Te": 2.76}, "neighbours": {"Ag1": "2 Te at 2.76 Å and 2 Se at 2.87 Å [AgTe₂Se₂ tetrahedron, angles 101 to 128°]", "Ag2": "3 Se (1 at 2.66, 1 at 2.71 and 1 at 2.83 Å) and 2 Te at 2.87 and 2.92 Å", "P": "4 Se (2 at 2.22 and 2 at 2.25 Å)", "Te": "5 Ag (1 at 2.76, 2 at 2.87 and 2 at 2.92 Å) and 2 Te at 3.19 Å", "Se1": "1 P at 2.22 Å and 3 Ag (2 at 2.66 and 1 at 2.87 Å)", "Se2": "1 P at 2.25 Å and 4 Ag (2 at 2.71 and 2 at 2.83 Å)"}, "shortest_distances_of_other_pairs_Å": {"Ag–Ag": 3.33}, "lowest_mixture_of_other_formulas": [{"formula": "Ag7PSe6", "space_group": "P2_13", "share_of_atoms": 0.389, "formation_energy_eV_per_atom": -0.146, "structure_is_from": "the Materials Project"}, {"formula": "Ag2PSe3", "space_group": "P2_12_12_1", "share_of_atoms": 0.333, "formation_energy_eV_per_atom": -0.162, "structure_is_from": "the Materials Project"}, {"formula": "Ag2Te", "space_group": "P2_1/c", "share_of_atoms": 0.167, "formation_energy_eV_per_atom": -0.081, "structure_is_from": "the Materials Project"}, {"formula": "Te", "share_of_atoms": 0.111}], "energy_above_that_mixture_meV_per_atom": 60}, "notes_on_the_results": {"notes": ["Through its 2 Te and 2 Se, Ag1 shares corners with 12 Ag (Ag–Te/Se–Ag 99 to 111°) and 2 P. Through its 2 Te and 3 Se, Ag2 shares edges with 4 Ag, and corners with 8 Ag (Ag–Te/Se–Ag 99 to 160°) and 3 P. Through its 4 Se, P shares corners with 14 Ag.", "The formation energy is relative to fcc Ag, black P (measured enthalpies usually start from red P or else from white P, which lies higher), trigonal Te and trigonal Se.", "No lower state came from starting with parallel spins."], "on_the_method": {"known_error": "On compounds with a large volume per atom in our tests, it missed measured formation enthalpies by 0.06 eV per atom and volumes by 1.7% on average. Its competing phases and elements may have used any of our builds. Put on one zero, their energies agreed within 0.13 meV per atom in nine of ten, but about one magnetic run in fifty ended in another state."}}, "run_times": {"relaxation_and_ground_state": ["The learned potential PET-MAD, first guess at the structure, which DFT may not use (12 atoms): 17 s on 4 vCPUs (AMD EPYC).", "r²SCAN+rVV10 single point, 2 runs (12 atoms): 19 s (120 k-points, light settings) and 32 s (45 k-points, spin-polarised) on 4 vCPUs (AMD EPYC).", "r²SCAN+rVV10 single point, 3 runs (12 atoms): from 14 s to 19 s (both of those: 120 k-points, spin-polarised, light settings) on 16 vCPUs (AMD EPYC), summing to 51 s.", "r²SCAN+rVV10 relaxation, 2 runs (12 atoms): 29 s (144 k-points, 8 steps) and 45 s (384 k-points, 6 steps) on 16 vCPUs (AMD EPYC).", "r²SCAN+rVV10 single point with band energies (12 atoms, 160 k-points, bands at 152 k-points): 36 s on 16 vCPUs (AMD EPYC).", "r²SCAN+rVV10 single point with density of states (12 atoms, 90 k-points, 720-point k-mesh for the density of states): 22 s on 16 vCPUs (AMD EPYC).", "r²SCAN+rVV10+SOC single point with density of states (12 atoms, 90 k-points, 720-point k-mesh for the density of states): 66 s on 16 vCPUs (AMD EPYC).", "Together these used 71 vCPU-minutes."]}}